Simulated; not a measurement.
{"formula": "Cs2K3TlBr6", "space_group": "C2/m", "property": "band gap", "method": {"name": "HSE06, without phonons or spin–orbit coupling, but for the values that name the coupling", "program": "dft", "known_error": "In our tests on ten halides of Tl or Pb, HSE06 without spin–orbit coupling missed the measured gap by 0.3 eV on average, either way."}, "notes": ["The change that spin–orbit coupling makes to the gap is from HSE06 made self-consistent with it.", "In our tests on five halides of Tl or Pb, HSE06's gap with the coupling was 0.4 to 1.0 eV narrower than the measured one.", "Coordinates of k are in the reciprocal axes of the conventional cell."], "structure": {"cell": {"a": 20.991, "b": 4.751, "c": 9.673, "beta": 104.55}, "sites": [["Cs", "4i", 0.3346, 0, 0.1688], ["K", "2a", 0, 0, 0], ["K", "4i", 0.3328, 0, 0.6635], ["Tl", "2c", 0, 0, 0.5], ["Br", "4i", 0.1599, 0, 0.1011], ["Br", "4i", 0.1668, 0, 0.5639], ["Br", "4i", 0.4931, 0, 0.7474]], "relaxed_in": "r²SCAN+rVV10", "starting_structure": "a calculated one from the Alexandria database"}, "values": {"band_gap_eV": 4.76, "gap_type": "indirect", "valence_top_at": "zone-boundary point k = (1, 0, −0.5)", "conduction_bottom_at": "zone-boundary point k = (0, 0, 0.5)", "least_direct_gap_eV": 4.84, "least_direct_gap_at": "zone-boundary point k = (0, 0, 0.5)", "band_gap_with_spin_orbit_eV": 4.48, "gap_type_with_spin_orbit": "direct, or nearly so", "least_direct_gap_with_spin_orbit_eV": 4.48}, "ground_state": {"method": "r²SCAN+rVV10", "program": "dft", "energy_above_hull_meV_per_atom": 32, "band_gap_eV": 4.21, "band_gap_with_spin_orbit_eV": 3.92, "magnetic_order": "none"}, "run_times": {"this_property": ["HSE06 single point with band energies, 2 runs (12 atoms): 11 s (10 k-points, bands at 1 k-point) and 19 s (15 k-points, bands at 6 k-points) on 16 vCPUs (Intel Xeon).", "HSE06+SOC single point with band energies (12 atoms, 10 k-points, bands at 1 k-point): 50 s on 16 vCPUs (Intel Xeon).", "Together these used 21 vCPU-minutes."]}}